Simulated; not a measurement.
{"formula": "SrIr6SiSb3", "space_group": "P-6m2", "property": "Mössbauer parameters", "of": {"nucleus": "121Sb"}, "method": {"name": "r²SCAN", "program": "dft", "known_error": "In our tests its isomer shifts missed 16 measured ones by 0.5 mm/s on average, and its quadrupole couplings missed 83 measured ones of various elements, three of them Sb's, by 10% in the median."}, "notes": ["The parameters are for atoms at rest. Velocities are for the γ ray of 37.13 keV. The coupling is eQVzz, for the ground level's tabulated quadrupole moment Q of −543 mb (Stone, IAEA, INDC(NDS)-0833, 2021).", "The isomer shift is against InSb, from the density at the nucleus by a straight line that is fitted to the measured shifts of 16 sites. In our tests that line put InSb itself at +0.47 mm/s, and not at zero. How well it ranks similar crystals hasn't been tested.", "Spin–orbit coupling is left out, which can move the gradients at and beside Ir and Sb. In our tests it moved some heavy elements' by next to nothing, and Bi's in Bi₂Se₃ by over half.", "Where the asymmetry is near 1, the signs and Vzz's axis say little."], "structure": {"cell": {"a": 7.478, "c": 4.003}, "sites": [["Sr", "1a", 0, 0, 0], ["Ir", "3j", 0.5212, 0.4788, 0], ["Ir", "3k", 0.2103, 0.7897, 0.5], ["Si", "1c", "1/3", "2/3", 0], ["Sb", "3k", 0.809, 0.191, 0.5]], "relaxed_in": "r²SCAN", "starting_structure": "a calculated one from the Open Quantum Materials Database"}, "values": {"sites": {"Sb": {"isomer_shift_mm_per_s": 2.38, "quadrupole_coupling_mm_per_s": 3.63, "Vzz_1e21_V_per_m2": -8.29, "asymmetry": 0.85, "Vzz_axis": "at right angles to c"}}}, "ground_state": {"method": "r²SCAN", "program": "dft", "energy_above_hull_meV_per_atom": 102, "magnetic_order": "none"}, "notes_on_the_results": {"notes": ["By Löwdin's projections, Sb's valence shell holds 1.48 s and 3.35 p electrons, of which the p orbital along the axis of Vzz holds 1.14 electrons, and the two across it 1.10 each on average. These counts move charge from anions to cations, so they compare only between sites with like neighbours, and to about 0.03 electron. In our tests an imbalance of under 0.2 electron followed the gradient poorly. In a few test crystals an s electron was worth about −19 mm/s of shift, and a p electron +1."]}, "run_times": {"this_property": ["r²SCAN single point with electric field gradients (11 atoms, 1,296 k-points): 21 s on 16 vCPUs (Intel Xeon).", "r²SCAN single point with electric field gradients (11 atoms, 588 k-points): 45 s on 4 vCPUs (Intel Xeon).", "r²SCAN single point (11 atoms, 588 k-points): 64 s on 4 vCPUs (Intel Xeon).", "Together these used 13 vCPU-minutes."]}}